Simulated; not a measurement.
{"material": "amorphous SiO₂/largely crystalline HfO₂ with an oxide layer of 75% Be and 25% Mg", "family": "dipole layers between amorphous silica and largely crystalline hafnia", "design": {"dopant": "Be", "codopant": "Mg", "share": 25}, "added_cations_1e14_per_cm2": {"Be": 5.44, "Mg": 1.81}, "method": "Learned potentials made this structure. NEP89 quenched the two films, and PET-MAD relaxed them, and then, with every mass set to 25 u, melted the middle of the stack at 5000 K, held it at 3200 K for 4.5 ps, cooled it to 1400 K in 9 ps and then to 100 K, and relaxed it. r²SCAN at 500 eV (PAW, Γ point, dipole correction) then relaxed it for up to 12 steps, towards 0.12 eV/Å. Atoms tagged 0 stayed where the potentials put them, and those tagged 2 moved as one body. The undoped stacks' and crystalline oxides' values were calculated beforehand in the DFT code, with the same PAW files. A threshold shift is the vacuum step of a blank, which is the same stack with a layer of HfO₂, less this stack's.", "check_against_measurements": "This method missed its check: for six elements, differences between mean shifts were 0.32 V off, where 0.25 was allowed and predicting no change gives 0.44. That supports a large change's direction, and not its size. The other quantities are unchecked. No measured shift was compared for Be.", "limits": "There is no silicon channel, gate metal or fixed charge, and the layer was put at the interface by hand. The potentials have no explicit long-range electrostatics. PET-MAD's energies favour large dipoles more than r²SCAN's do, so it probably exaggerates differences between layers. The slab's free faces can set its gap. The melt's height is fixed by an assumed volume for each oxide, which the added thickness mostly repeats.", "note": "This is one small glass. Its step scatters from glass to glass by 0.6 to 1.2 V, depending on the layer, so only the mean of many is a prediction. A state's shares are as the DFT code divides it among the atoms, and another division would give other shares.", "zero_of_the_shifts": "The blank only adds HfO₂ to HfO₂, which should shift nothing, yet its vacuum step lies 0.26 ± 0.05 V from that of the stack with no layer, for an unknown cause. So the zero of these shifts is unsure by about that much, and those from the blank were mostly more negative than the measured ones.", "threshold_shift_of_all_cells_V": {"mean": 0.016, "standard_error": 0.08, "cells": 127, "mean_from_the_stack_with_no_layer": 0.277}, "r2SCAN": {"vacuum_step_hafnia_less_silica_eV": -1.674, "slab_gap_eV": 4.199, "highest_filled_state_shares": {"O": 0.94, "Si": 0.03, "Hf": 0.01, "Mg": 0.0, "Be": 0.02}, "lowest_empty_state_shares": {"O": 0.39, "Si": 0.0, "Hf": 0.61, "Mg": 0.0, "Be": 0.0}, "threshold_shift_V": 0.305, "largest_force_left_eV_per_angstrom": 0.115, "dopants": {"Be": {"effective_coordination_number": 3.39, "oxygen_bond_angstrom": 1.607, "share_of_its_oxygens_on_Si": 0.31, "share_of_its_oxygens_on_Hf": 0.75}, "Mg": {"effective_coordination_number": 3.37, "oxygen_bond_angstrom": 1.972, "share_of_its_oxygens_on_Si": 0.86, "share_of_its_oxygens_on_Hf": 0.14}}, "Si_O_Si_bridges": 42, "oxygens_on_one_Si": 12, "O_O_bonds": 0}, "structure_from_the_learned_potentials": {"cell_angstrom": [10.5, 10.5, 28.0], "elements": "O O Si O O O O Si Si O O Si O O O Si O O Si Si Si O O Si O O O Si O O Si Si O O O O O Si Si O O O Si Si O O Si O O Si O O O O O O O O O Si O Si Si O O O O Si Si O O Si Hf O O O Hf Hf O O O Hf O Hf O Hf Hf O O Hf Hf O O O O Hf O O O O Hf Hf O Hf Hf O O O O O O O O O Hf Hf Hf Hf O O O O O Hf O O Hf O O O O Hf O O O Hf Hf O O O Hf O O O Mg O O O O Be O Be Be Be O O O Be Mg Be", "tags": "1000101110101100011011011111001100111011010100010001010111100101000010001122121211112122222221222112121221121122111212221221111111121222112212211111111111111111", "positions_angstrom": [[9.741, 2.813, 10.532], [0.514, 7.755, 8.205], [7.578, 5.099, 6.243], [5.448, 2.96, 7.598], [10.116, 0.173, 11.297], [6.96, 9.418, 6.026], [0.792, 7.294, 11.761], [8.788, 2.244, 13.857], [2.659, 0.517, 9.684], [1.35, 4.02, 5.659], [6.339, 9.723, 15.201], [0.034, 3.964, 6.643], [1.349, 1.403, 9.864], [4.9, 8.716, 12.778], [3.249, 5.728, 5.889], [6.077, 6.374, 8.497], [7.47, 6.648, 5.67], [9.873, 6.003, 9.953], [10.241, 1.373, 10.177], [3.808, 7.034, 6.653], [6.394, 2.324, 11.949], [7.915, 2.017, 12.447], [5.039, 7.69, 5.824], [6.818, 0.758, 15.76], [9.09, 3.859, 13.65], [5.91, 1.487, 10.657], [6.631, 3.901, 11.426], [5.393, 4.904, 10.924], [6.71, 7.757, 7.93], [0.316, 5.029, 7.835], [6.371, 0.088, 9.949], [4.164, 9.103, 11.326], [4.504, 6.445, 8.027], [2.979, 3.756, 7.73], [7.651, 1.836, 14.94], [5.263, 9.388, 10.169], [0.904, 3.519, 17.739], [4.164, 3.02, 8.554], [9.777, 6.904, 11.305], [10.116, 1.482, 14.103], [4.05, 3.232, 5.406], [1.972, 6.192, 9.622], [5.555, 2.891, 5.991], [8.892, 9.643, 11.661], [9.461, 0.794, 8.837], [3.743, 1.508, 8.963], [9.966, 0.881, 7.308], [7.59, 10.199, 10.891], [0.534, 10.145, 6.995], [2.902, 4.169, 6.139], [2.411, 9.718, 8.734], [6.108, 6.103, 10.079], [6.595, 4.036, 5.479], [5.316, 2.235, 13.11], [0.008, 2.388, 7.031], [5.362, 9.176, 18.342], [7.72, 5.765, 14.79], [2.331, 5.167, 12.024], [3.382, 7.629, 11.301], [0.559, 6.25, 8.846], [9.084, 4.483, 6.078], [9.072, 5.492, 13.98], [1.488, 8.949, 7.649], [4.51, 3.962, 9.902], [8.576, 0.774, 6.498], [6.12, 1.372, 5.816], [6.996, 5.216, 7.779], [7.029, 0.372, 6.752], [2.125, 6.496, 11.21], [2.605, 8.134, 6.763], [6.599, 0.377, 8.376], [6.583, 7.89, 6.306], [1.808, 1.934, 17.013], [2.879, 9.02, 18.974], [6.493, 5.531, 22.586], [1.574, 0.283, 20.78], [4.439, 3.569, 18.472], [2.685, 9.03, 21.061], [3.198, 6.745, 13.892], [9.351, 3.781, 20.581], [1.518, 9.335, 15.075], [1.627, 7.022, 15.185], [3.142, 10.356, 11.132], [9.555, 3.945, 18.461], [4.051, 2.033, 22.55], [1.52, 9.21, 17.38], [0.099, 0.279, 22.167], [4.104, 0.283, 20.586], [9.3, 2.032, 22.541], [2.688, 2.032, 21.07], [7.935, 5.53, 21.058], [9.298, 5.535, 22.537], [6.495, 9.026, 22.586], [5.801, 4.492, 17.533], [1.242, 2.031, 22.594], [5.35, 0.277, 22.17], [4.102, 3.78, 20.586], [0.098, 9.096, 18.84], [3.476, 3.225, 16.647], [6.821, 3.778, 20.779], [4.084, 7.354, 18.29], [5.348, 7.278, 22.164], [0.336, 5.678, 18.596], [5.349, 3.779, 22.171], [7.937, 2.03, 21.063], [8.669, 4.059, 16.75], [3.108, 5.469, 18.755], [1.572, 3.781, 20.78], [2.032, 5.376, 16.27], [8.056, 8.997, 18.876], [9.349, 7.279, 20.574], [6.821, 0.279, 20.776], [8.314, 7.34, 16.905], [2.979, 7.796, 16.748], [7.328, 5.494, 16.775], [0.096, 3.78, 22.169], [4.149, 2.138, 14.72], [2.685, 5.532, 21.064], [1.241, 5.533, 22.588], [9.353, 0.284, 20.579], [8.221, 5.589, 18.861], [4.099, 7.278, 20.58], [6.494, 2.027, 22.59], [4.318, 0.378, 18.53], [8.691, 2.075, 18.924], [3.984, 0.075, 14.314], [9.235, 0.211, 18.476], [3.016, 0.158, 16.928], [5.467, 1.919, 18.817], [0.332, 0.555, 17.26], [7.748, 0.17, 16.98], [0.096, 7.28, 22.161], [2.834, 1.936, 18.884], [1.568, 7.281, 20.769], [4.051, 9.028, 22.536], [7.935, 9.029, 21.056], [6.884, 8.698, 17.118], [0.404, 7.652, 16.788], [6.819, 7.28, 20.768], [1.243, 9.027, 22.586], [9.67, 7.287, 18.441], [9.3, 9.031, 22.531], [4.05, 5.533, 22.541], [2.202, 1.579, 15.052], [0.046, 10.172, 13.979], [9.002, 8.212, 10.89], [8.975, 9.39, 13.223], [3.551, 4.082, 14.299], [5.445, 1.483, 16.157], [3.031, 4.406, 15.688], [4.797, 5.618, 12.263], [3.386, 5.166, 13.166], [2.657, 10.476, 15.11], [1.606, 5.095, 17.823], [10.45, 6.172, 14.446], [8.961, 5.908, 12.327], [5.716, 7.033, 17.098], [4.247, 7.138, 12.788], [8.735, 4.0, 11.517], [5.117, 9.608, 14.104]]}, "structure_after_r2SCAN": {"cell_angstrom": [10.5, 10.5, 28.0], "elements": "O O Si O O O O Si Si O O Si O O O Si O O Si Si Si O O Si O O O Si O O Si Si O O O O O Si Si O O O Si Si O O Si O O Si O O O O O O O O O Si O Si Si O O O O Si Si O O Si Hf O O O Hf Hf O O O Hf O Hf O Hf Hf O O Hf Hf O O O O Hf O O O O Hf Hf O Hf Hf O O O O O O O O O Hf Hf Hf Hf O O O O O Hf O O Hf O O O O Hf O O O Hf Hf O O O Hf O O O Mg O O O O Be O Be Be Be O O O Be Mg Be", "tags": "1000101110101100011011011111001100111011010100010001010111100101000010001122121211112122222221222112121221121122111212221221111111121222112212211111111111111111", "positions_angstrom": [[9.746, 2.88, 10.467], [0.514, 7.755, 8.205], [7.578, 5.099, 6.243], [5.448, 2.96, 7.598], [10.069, 0.277, 11.319], [6.96, 9.418, 6.026], [0.795, 7.309, 11.735], [8.711, 2.338, 13.77], [2.649, 0.528, 9.671], [1.35, 4.02, 5.659], [6.308, 9.795, 15.023], [0.034, 3.964, 6.643], [1.341, 1.412, 9.853], [4.898, 8.715, 12.7], [3.249, 5.728, 5.889], [6.077, 6.374, 8.497], [7.47, 6.648, 5.67], [9.87, 6.016, 9.946], [10.234, 1.427, 10.154], [3.808, 7.034, 6.653], [6.389, 2.346, 11.872], [7.902, 2.011, 12.353], [5.039, 7.69, 5.824], [6.752, 0.826, 15.612], [8.984, 3.948, 13.499], [5.898, 1.504, 10.594], [6.634, 3.922, 11.366], [5.389, 4.922, 10.896], [6.71, 7.757, 7.93], [0.316, 5.029, 7.835], [6.344, 0.083, 9.931], [4.139, 9.104, 11.268], [4.504, 6.445, 8.027], [2.979, 3.756, 7.73], [7.543, 1.964, 14.836], [5.224, 9.393, 10.103], [0.818, 3.567, 17.558], [4.164, 3.02, 8.554], [9.773, 6.981, 11.254], [10.032, 1.594, 14.103], [4.05, 3.232, 5.406], [1.977, 6.193, 9.589], [5.555, 2.891, 5.991], [8.881, 9.684, 11.619], [9.461, 0.794, 8.837], [3.743, 1.508, 8.963], [9.966, 0.881, 7.308], [7.524, 10.18, 10.916], [0.534, 10.145, 6.995], [2.902, 4.169, 6.139], [2.411, 9.718, 8.734], [6.123, 6.122, 10.075], [6.595, 4.036, 5.479], [5.306, 2.265, 13.024], [0.008, 2.388, 7.031], [5.276, 9.233, 18.148], [7.579, 5.842, 14.626], [2.312, 5.16, 11.959], [3.368, 7.637, 11.228], [0.559, 6.25, 8.846], [9.084, 4.483, 6.078], [8.96, 5.571, 13.867], [1.488, 8.949, 7.649], [4.503, 3.977, 9.889], [8.576, 0.774, 6.498], [6.12, 1.372, 5.816], [6.996, 5.216, 7.779], [7.029, 0.372, 6.752], [2.119, 6.503, 11.17], [2.605, 8.134, 6.763], [6.599, 0.377, 8.376], [6.583, 7.89, 6.306], [1.703, 1.979, 16.816], [2.798, 9.071, 18.787], [6.396, 5.578, 22.393], [1.477, 0.33, 20.587], [4.335, 3.618, 18.302], [2.588, 9.076, 20.868], [3.175, 6.774, 13.795], [9.254, 3.828, 20.388], [1.465, 9.369, 14.912], [1.55, 7.067, 15.025], [3.126, 10.368, 11.119], [9.466, 3.993, 18.265], [3.954, 2.08, 22.357], [1.436, 9.259, 17.212], [0.002, 0.326, 21.974], [4.007, 0.33, 20.393], [9.203, 2.079, 22.348], [2.591, 2.079, 20.877], [7.838, 5.577, 20.865], [9.201, 5.582, 22.344], [6.398, 9.072, 22.393], [5.694, 4.565, 17.388], [1.145, 2.078, 22.401], [5.253, 0.324, 21.978], [4.005, 3.826, 20.393], [0.013, 9.145, 18.669], [3.394, 3.246, 16.483], [6.724, 3.825, 20.586], [4.008, 7.409, 18.1], [5.252, 7.324, 21.971], [0.246, 5.722, 18.422], [5.252, 3.826, 21.978], [7.84, 2.076, 20.87], [8.598, 4.142, 16.549], [3.006, 5.518, 18.573], [1.475, 3.828, 20.587], [1.965, 5.416, 16.103], [7.969, 9.045, 18.69], [9.252, 7.326, 20.382], [6.724, 0.326, 20.583], [8.235, 7.396, 16.719], [2.899, 7.839, 16.579], [7.227, 5.553, 16.617], [-0.0, 3.827, 21.976], [4.078, 2.161, 14.583], [2.588, 5.579, 20.871], [1.144, 5.58, 22.395], [9.256, 0.331, 20.386], [8.128, 5.636, 18.672], [4.002, 7.325, 20.387], [6.397, 2.074, 22.397], [4.239, 0.436, 18.337], [8.608, 2.124, 18.726], [3.93, 0.094, 14.171], [9.158, 0.262, 18.293], [2.929, 0.202, 16.737], [5.366, 1.984, 18.659], [0.247, 0.599, 17.082], [7.694, 0.224, 16.806], [-0.001, 7.327, 21.968], [2.731, 1.963, 18.695], [1.471, 7.328, 20.576], [3.954, 9.075, 22.343], [7.838, 9.076, 20.863], [6.814, 8.755, 16.937], [0.34, 7.692, 16.631], [6.722, 7.326, 20.576], [1.146, 9.074, 22.393], [9.589, 7.339, 18.256], [9.204, 9.078, 22.338], [3.953, 5.58, 22.348], [2.125, 1.598, 14.866], [0.017, 10.306, 13.865], [9.091, 8.315, 10.76], [8.986, 9.377, 13.17], [3.526, 4.112, 14.182], [5.356, 1.491, 16.045], [2.973, 4.444, 15.548], [4.789, 5.642, 12.222], [3.365, 5.198, 13.089], [2.606, 10.507, 14.971], [1.517, 5.143, 17.649], [10.348, 6.202, 14.35], [8.87, 6.036, 12.238], [5.642, 7.097, 16.915], [4.257, 7.152, 12.734], [8.717, 4.11, 11.38], [5.084, 9.655, 13.974]]}, "run_times": ["melt and quench of 2 cells with the learned potential PET-MAD, 64 runs (160 atoms): 1,995 to 9,053 s each on 4 vCPUs (AMD EPYC, Intel Xeon).", "r²SCAN relaxation, 128 runs (160 atoms): 138 to 1,126 s each on 16 vCPUs (AMD EPYC, Intel Xeon).", "HSE06 single point, 4 runs (160 atoms): 583 to 738 s each on 16 vCPUs (Intel Xeon)."]}